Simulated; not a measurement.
{"formula": "Fe2MnSn", "space_group": "I4mm", "property": "orbital make-up of the electronic states", "method": {"name": "r²SCAN, with Löwdin's projections of the states", "program": "our DFT code", "known_error": "In our tests on 61 crystals, our DFT code and VASP agreed within 0.05 eV on a centre and 1 point on a share nine times in ten, but another choice of orbitals often changes a share by 10 to 60% of itself, and typically moves a centre by 0.1 eV, or by 0.3 for an early metal's d and 0.7 for a metal's p."}, "notes": ["Our DFT code projects the states on free atoms' orbitals, made orthogonal by Löwdin's method, and our own script averages over energy, so counts and shares are approximate.", "A shell's centre is the mean energy of the middle 80% of its filled states, over all its element's atoms, and its marks are the means around their 10% and 90% points. Its count includes its share of the bonds, so a formally empty shell has one too.", "Energies are from the Fermi level, and states are counted down to −12 eV, or −17 for Sn 5s and Sn 5p. A shell may have gaps between its marks, so its centre is a mean and needn't be a level. Weight in a distant band can pull a mark far out, and the centre too.", "Densities of states are of both spins, and are converged to about 5%, except beside narrow peaks and in dips. Those at the Fermi level are averaged over about 0.1 eV, so beside a steep edge they take in its tail.", "The rest of the states lies in shells that aren't named, such as most elements' outer s, or in no orbital, as between the atoms. Most metals' empty p shells aren't projected on, so their neighbours' counts and shares take in part of that weight.", "These states are calculated without spin–orbit coupling, which would split Sn 5p.", "The remaining notes are on the crystal's structure and ground state.", "r²SCAN puts the magnetic metals Cr, Fe and Co too low in energy beside many of their compounds, so one that has been made can seem unstable, most of all where that element is among its competing phases. r²SCAN puts grey tin, the reference for Sn, about 0.1 eV per atom too far below white tin, the metal (against the real difference in Mehl et al., arXiv:2010.07168). So a metal's formation energy can be about 0.1 eV too high for each Sn atom, as our fit to measured intermetallics also finds, with a wide scatter. That changes its energy above the hull only where elemental Sn is a competing phase.", "r²SCAN can give a metal moments that are too large, or that the real one lacks, and can choose the wrong order."], "structure": {"cell": {"a": 3.893, "c": 7.733}, "sites": [["Fe", "4b", 0, 0.5, 0], ["Mn", "2a", 0, 0, 0.2447], ["Sn", "2a", 0, 0, 0.7509]], "relaxed_in": "r²SCAN", "starting_structure": "a calculated one from the Alexandria database"}, "values": {"filled_shells": {"Fe 3d": {"electrons_per_atom": 6.8, "centre_eV": -2.78, "lower_mark_eV": -4.5, "upper_mark_eV": -0.8}, "Mn 3d": {"electrons_per_atom": 5.7, "centre_eV": -3.02, "lower_mark_eV": -4.7, "upper_mark_eV": -1.0}, "Sn 5s": {"electrons_per_atom": 1.4, "centre_eV": -8.78, "lower_mark_eV": -10.4, "upper_mark_eV": -4.0}, "Sn 5p": {"electrons_per_atom": 3.4, "centre_eV": -4.02, "lower_mark_eV": -6.4, "upper_mark_eV": -1.0}}, "states_at_the_fermi_level_per_eV_per_atom": 0.53, "mean_states_per_eV_per_atom_in_ranges_from_the_fermi_level": {"−1.5 to 0 eV": 0.76, "−0.3 to 0 eV": 0.5, "0 to 0.3 eV": 0.69, "0 to 1.5 eV": 0.86}, "shares_at_the_fermi_level_percent": {"Fe 3d": 65, "Mn 3d": 21, "Sn 5p": 5, "Sn 5s": 1, "the rest": 9}, "states_at_the_fermi_level_per_eV_per_atom_of_its_element": {"Fe 3d": 0.69, "Mn 3d": 0.45, "Sn 5s": 0.016, "Sn 5p": 0.1}}, "ground_state": {"method": "r²SCAN", "program": "our DFT code", "energy_above_hull_meV_per_atom": 132, "magnetic_order": "antiferromagnetic"}, "notes_on_the_results": {"notes": ["Within 1.5 eV of the Fermi level the density of states, per eV and atom and averaged over about 0.1 eV, is highest (1.53) at +1.35 eV. Within 1.5 eV of the Fermi level it is lowest (0.45) at −0.10 eV.", "The remaining notes are on the crystal's structure and ground state.", "The crystal's structure is within 0.1 Å of space group I4/mmm.", "The crystal's relaxation began in space group Fm-3m with 4 atoms in the primitive cell, and didn't keep that symmetry."]}, "run_times": {"this_property": ["Our DFT code, r²SCAN single point with density of states (8 atoms, 405 k-points, 2,601-point k-mesh for the density of states, spin-polarised): 27 s on 16 vCPUs (AMD EPYC)."]}}